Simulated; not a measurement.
{"formula": "Ti4ZnGeN2", "space_group": "P-6m2", "property": "optical response and colour of a metal", "method": {"name": "r²SCAN", "program": "dft", "known_error": "In our tests on 21 metals, its reflectance near 633 nm missed the measured one by 4 percentage points in the median, but by 19 to 28 in copper, TiN and AuAl₂, and in an earlier test by 38 in VN."}, "notes": ["The spectrum is that of independent particles, without local fields or spin–orbit coupling. The free electrons' damping isn't calculated, but taken as 0.1 eV. The transitions between bands are smeared by 0.1 eV, and their lifetimes, which would smooth peaks and dips, are left out.", "A reflectance is a flat surface's at normal incidence, and the colour is that of its mirror reflection in daylight. They and ε are means over polarisations. The film is free-standing and has that mean ε, and the sunlight is AM1.5G. The sphere is far smaller than the wavelength, and a value for a range is a mean over photon energy.", "The lowest plasmon is taken as the first energy at which ε₁ rises through zero with an ε₂ under 2, or under 5 if that zero is sharp. The strongest peak of energy loss can lie far higher. Over 8 eV ε₁ often grazes zero, so the plasmon can be many eV wide, and another zero could have counted. Its energy hasn't been tested against measurement."], "structure": {"cell": {"a": 3.017, "c": 13.064}, "sites": [["Ti", "2g", 0, 0, 0.3418], ["Ti", "2h", "1/3", "2/3", 0.1678], ["Zn", "1a", 0, 0, 0], ["Ge", "1d", "1/3", "2/3", 0.5], ["N", "2i", "2/3", "1/3", 0.2523]], "relaxed_in": "r²SCAN", "starting_structure": "a calculated one from the Open Quantum Materials Database"}, "values": {"unscreened_plasma_energy_of_free_electrons_eV": 3.52, "least_unscreened_plasma_energy_over_polarisations_eV": 1.74, "polarisation_of_plasmon_and_onset": "across c", "lowest_plasmon_eV": 16.05, "interband_onset_eV": null, "reflectance_percent": {"450 nm": 48, "550 nm": 51, "633 nm": 53, "650 nm": 54}, "permittivity_at_633_nm": {"ε1": -0.93, "ε2": 18}, "interband_ε2": {"0.5 eV": 69, "0.75 eV": 56, "1 eV": 46, "1.25 eV": 32, "1.5 eV": 26, "2 eV": 18, "3 eV": 12, "5 eV": 9.5}, "plasmonic_quality_−ε1/ε2_at_633_nm": 0.05, "colour_CIELAB": {"L*": 77, "a*": -1, "b*": 3, "C*": 3}, "sunlight_absorbed_by_an_opaque_piece_percent": 42, "daylight_through_a_10_nm_film_percent": 25, "width_of_hyperbolic_range_eV": 0.0, "absorption_of_a_small_sphere_in_water_um2_per_um3": {"400 to 700 nm": 17, "700 to 1350 nm": 5.1}, "mean_interband_ε2_from_800_to_2500_nm": 45}, "ground_state": {"method": "r²SCAN", "program": "dft", "energy_above_hull_meV_per_atom": 65, "magnetic_order": "none"}, "notes_on_the_results": {"notes": ["The free electrons' plasma energy is 3.52 eV (4.1 across c and 1.7 along c). The plasmon is given for light polarised across c, where the crystal conducts best. That polarisation's ε₁ first rises through zero at 2.23 eV, but with an ε₂ of 18 that is too damped to count as a plasmon. The lowest zero that is sharp, or has little loss, is the plasmon at 16.05 eV.", "Up to 8 eV, the mean ε₂ of the transitions between bands has local peaks of 70 at 0.5 eV and 12 at 5.3 eV. For light polarised across c, the ε₂ of the transitions between bands is already over 1 at 0.3 eV, the lowest energy that is looked at, so no onset is given. A clear window, in which it stays under 1 just above the plasmon, is looked for only where the plasmon lies under 5 eV.", "At 633 nm, by axis, ε is −1.7 + 20i across c and 0.60 + 14i along c. Depending on the polarisation, it reflects 56% across c and 47% along c, a contrast of 8 points by the unrounded values.", "Between 0.5 and 5 eV, a small sphere of it in water absorbs with its most prominent peak at 4.12 eV, where its cross-section for each volume is 46 μm² per μm³ and ε is −0.41 + 8.1i for the polarisation that absorbs most. The sphere's plasmon needs ε₁ near −3.5 and a small ε₂.", "From 2.59 eV to 3.31 eV, ε₁ is negative for one polarisation and positive for another, and that is the widest of several such stretches. But to count as hyperbolic it has to be larger in size than ε₂ in both, and no such range is 0.05 eV wide. Within that stretch it comes nearest at 2.72 eV, where ε is −1.4 + 15i across c and 1.2 + 12i along c."]}, "run_times": {"this_property": ["r²SCAN single point with independent-particle optics (8 atoms, 784 k-points, 97 bands, k·p interpolation between the k-points): 73 s on 4 vCPUs (AMD EPYC)."]}}